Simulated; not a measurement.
{"formula": "Zn2TeO5", "space_group": "C2/c", "property": "band gap", "method": {"name": "HSE06, without phonons or spin–orbit coupling, but for the values that name the coupling", "program": "dft", "known_error": "In our tests on 31 oxides and halides of Zn, Cd, Ga, In, Ge, Sn or Sb, HSE06's gap was nearly always narrower than the measured one, by 0.55 eV on average."}, "notes": ["HSE06's band edges were sought on its k-mesh, at points where the ground state's bands lie at or near their edges, and where its own levels pointed to a narrower gap. So a place that symmetry doesn't fix is usually taken from those bands, and is only rough.", "The change that spin–orbit coupling makes to the gap is from HSE06 made self-consistent with it.", "Coordinates of k are in the reciprocal axes of the conventional cell."], "structure": {"cell": {"a": 10.284, "b": 5.198, "c": 7.172, "beta": 111.28}, "sites": [["Zn", "8f", 0.1408, 0.4835, 0.2378], ["Te", "4a", 0, 0, 0], ["O", "4e", 0, 0.8287, 0.25], ["O", "8f", 0.0823, 0.3157, 0.4611], ["O", "8f", 0.178, 0.1466, 0.1374]], "relaxed_in": "r²SCAN", "starting_structure": "a calculated one from the Alexandria database"}, "values": {"band_gap_eV": 3.11, "gap_type": "indirect", "valence_top_at": "near k = (1, 0.28, 0)", "conduction_bottom_at": "Γ", "least_direct_gap_eV": 3.27, "least_direct_gap_at": "Γ", "band_gap_with_spin_orbit_eV": 3.11, "least_direct_gap_with_spin_orbit_eV": 3.27}, "ground_state": {"method": "r²SCAN", "program": "dft", "energy_above_hull_meV_per_atom": 20, "band_gap_eV": 1.88, "band_gap_with_spin_orbit_eV": 1.88, "magnetic_order": "none"}, "run_times": {"this_property": ["HSE06 single point with band energies, 2 runs (16 atoms): 18 s (30 k-points, bands at 2 k-points) and 29 s (60 k-points, bands at 5 k-points) on 16 vCPUs (AMD EPYC).", "HSE06+SOC single point with band energies (16 atoms, 30 k-points, bands at 2 k-points): 2.1 min on 16 vCPUs (AMD EPYC).", "Together these used 47 vCPU-minutes."]}}